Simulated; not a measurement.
{"formula": "NaGdGeO4", "space_group": "Pnma", "property": "effective masses", "method": {"name": "r²SCAN without spin–orbit coupling or phonons, as the bare bands' conductivity masses, averaged over each edge's carriers at 300 K", "program": "The DFT code and BoltzTraP2 26.3.1", "known_error": "We have no test on magnets or on bands as narrow as its holes', whose masses depend strongly on the functional, and whose real carriers often hop as small polarons."}, "notes": ["A carrier's mass is the harmonic mean over directions.", "The distance to the next band is the least at one k-point, among the states within 0.1 eV of the edge.", "Spin–orbit coupling on its heavy atoms can change the masses markedly.", "The moments are held in their order, which a real crystal may have lost at 300 K. Another order, even of nearly the same energy, can halve or double a heavy mass.", "Coordinates of k are in the reciprocal axes of the conventional cell.", "The remaining notes are on the crystal's structure and ground state.", "The gap in r²SCAN is typically 20 to 30% too narrow, by our tests.", "r²SCAN can choose the wrong magnetic order, or give one to a crystal that really has none."], "caution": "The crystal's structure or ground state is in some doubt; see the notes after the results.", "values": {"electron_mass_mₑ": 0.49, "electron_masses_by_direction_mₑ": {"along a": 0.47, "along c": 0.48, "along b": 0.51}, "electron_density_of_states_mass_mₑ": 0.48, "effective_density_of_conduction_states_at_300_K_per_cm3": 8.3e+18, "conduction_bottom_at": "Γ", "distance_to_the_next_conduction_band_of_its_spin_eV": 0.78, "hole_mass_mₑ": 3.8, "hole_masses_by_direction_mₑ": {"along b": 1.6, "along c": 6.4, "along a": 46}, "hole_density_of_states_mass_mₑ": 6.7, "effective_density_of_valence_states_at_300_K_per_cm3": 4.4e+20, "valence_top_at": "zone-boundary point k = (0, 0, 0.5)", "distance_to_the_next_valence_band_of_its_spin_eV": 0.0}, "structure": {"cell": {"a": 11.53, "b": 6.533, "c": 5.291}, "sites": [["Na", "4a", 0, 0, 0], ["Gd", "4c", 0.2218, 0.25, 0.4998], ["Ge", "4c", 0.4047, 0.25, 0.0596], ["O", "4c", 0.0452, 0.25, 0.3179], ["O", "4c", 0.3922, 0.25, 0.7337], ["O", "8d", 0.1707, 0.5442, 0.7099]], "relaxed_in": "r²SCAN", "starting_structure": "a calculated one from the Materials Project"}, "ground_state": {"method": "r²SCAN", "program": "dft", "energy_above_hull_meV_per_atom": 0, "magnetic_order": "antiferromagnetic", "kind_of_order_is_decided_in_this_method": false}, "notes_on_the_results": {"notes": ["The remaining notes are on the crystal's structure and ground state.", "The magnetic order is undecided, since the lowest states are too close to rank with confidence.", "The gap depends on the order: in r²SCAN and on the same k-points, another state, with a net moment of 3.5 μB per formula unit, has a gap that is 0.08 eV narrower."]}, "run_times": {"this_property": ["r²SCAN single point with band energies, 6 runs (28 atoms, 108 k-points, spin-polarised): from 44 s (bands at 4 k-points) to 3.9 min (bands at 320 k-points) on 16 vCPUs (AMD EPYC), summing to 14 min.", "BoltzTraP2, band interpolation and Boltzmann transport (28 atoms, 22 bands, 450 irreducible k-points): 26 s on 4 vCPUs (AMD EPYC).", "Together these used 3.7 vCPU-hours."]}}